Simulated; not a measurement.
{"formula": "Ba3InS4Cl", "space_group": "I4/mcm", "property": "a U for most anions' p and metals' d shells, and the gap", "method": {"name": "ACBN0, starting from the crystal as relaxed in r²SCAN+rVV10", "program": "Octopus 16.4; Quantum ESPRESSO 7.5", "run_in": "PBEsol+U by ACBN0", "as_run": ["Octopus calculated a U, less its J, for each shell below, from its own orbitals and occupations by ACBN0, self-consistently in PBEsol, without spin or spin–orbit coupling and with no atom moved."], "by_quantity": ["band gap: PBEsol with ACBN0's U's"], "in_general": "ACBN0 gives most anions' p shells and most metals' filled or filling d shells a U, from their Hartree–Fock energy, self-consistently in PBEsol without spin–orbit coupling. Its orbitals aren't orthogonalised, which can change gaps by 1 eV. A magnet starts from its ground state's order, and its orbitals' states aren't searched. On 67 crystals, four magnetic, our tests missed measured gaps by 0.5 eV on average, and by up to 2.4. Octopus calculates the U's and the bands, and Quantum ESPRESSO checks the gap with the same U's. Our own scripts read the gaps from them."}, "notes": ["Octopus calculated a U, less its J, for each shell below, from its own orbitals and occupations by ACBN0, self-consistently in PBEsol, without spin or spin–orbit coupling and with no atom moved.", "The band edges were sought on the k-mesh, and at the ground state's own edges and nearest valleys."], "values": {"band_gap_by_ACBN0_in_eV": 3.65, "mean_U_of_the_most_electronegative_anion's_p_shell_by_ACBN0_in_eV": 2.0}, "structure": {"cell": {"a": 8.335, "c": 14.435}, "sites": [["Ba", "4a", 0, 0, 0.25], ["Ba", "8h", 0.1533, 0.6533, 0], ["In", "4b", 0, 0.5, 0.25], ["S", "16l", 0.1597, 0.6597, 0.3574], ["Cl", "4c", 0, 0, 0]], "relaxed_in": "r²SCAN+rVV10", "starting_structure": "a measured one from the Crystallography Open Database"}, "notes_on_the_results": {"notes": ["Hubbard U: In 4d 15.92, Cl 3p 2.02 and S 3p 3.61 eV. No other shell gets one. A state counts towards a U by its share on that shell, so the U is smaller, often by half, where the shell's band mixes with another.", "Band gap: those U's give 3.65 eV (Quantum ESPRESSO, which checks it, gives 3.68 eV). It is indirect, and the least direct one is 3.81 eV. In plain PBEsol, on the same structure, the gap is 2.70 eV."]}, "run_times": {"this_calculation": ["Octopus, PBEsol ACBN0 self-consistent DFT+U ground state with a second run without U (18 atoms, 2×2×2 k-mesh, 56×50×56 real-space grid): 43 min on 16 vCPUs (Intel Xeon)."]}}